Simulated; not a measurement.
{"formula": "SrAt2", "space_group": "P-3m1", "property": "band gap", "method": {"name": "HSE06, without phonons or spin–orbit coupling, but for the values that name the coupling", "program": "dft", "known_error": "We have no test against measurement on compounds of At, and in our tests on ten ionic halides to which it gave 4 to 6 eV, HSE06 was 1.1 to 2.6 eV narrower than the measured band gap."}, "notes": ["The change that spin–orbit coupling makes to the gap is from HSE06 made self-consistent with it.", "The remaining notes are on the crystal's structure and ground state.", "Nearly all the compounds of At from which the hull is built are copies of like elements' compounds, so a missing competing phase is likelier than usual.", "Spin–orbit coupling, left out unless a result names it, is strong in At. In our r²SCAN tests it raised four astatides' formation energies by 0.2 eV per At atom, lowered KAtF₄'s by as much, and narrowed the astatides' gaps by up to 0.9 eV."], "values": {"band_gap_eV": 3.71, "gap_type": "direct", "valence_top_at": "Γ", "conduction_bottom_at": "Γ", "least_direct_gap_eV": 3.71, "band_gap_with_spin_orbit_eV": 2.79, "least_direct_gap_with_spin_orbit_eV": 2.79}, "structure": {"cell": {"a": 4.797, "c": 7.236}, "sites": [["Sr", "1a", 0, 0, 0], ["At", "2d", "1/3", "2/3", 0.2663]], "relaxed_in": "r²SCAN+rVV10", "starting_structure": "a guess, made by putting other elements into another crystal's structure, with its cell estimated from like compounds, by learned potentials and a fit to DFT's volumes"}, "ground_state": {"method": "r²SCAN+rVV10", "program": "dft", "energy_above_hull_meV_per_atom": 0, "band_gap_eV": 3.41, "band_gap_with_spin_orbit_eV": 2.58, "magnetic_order": "none"}, "run_times": {"this_property": ["HSE06 single point with band energies (3 atoms, 36 k-points, bands at 1 k-point): 12 s on 16 vCPUs (Intel Xeon).", "HSE06 single point (3 atoms, 36 k-points): 18 s on 16 vCPUs (Intel Xeon).", "HSE06+SOC single point (3 atoms, 36 k-points): 40 s on 16 vCPUs (Intel Xeon).", "Together these used 19 vCPU-minutes."]}}